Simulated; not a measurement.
{"material": "amorphous Sc₀.₈Ti₀.₂O₁.₆ on Si", "family": "amorphous insulators on silicon, germanium and other cubic channels", "design": {"channel": "Si", "host": "Sc", "guest": "Ti", "share": 0.2, "nitrogen": 0}, "what": "one periodic stack of amorphous Sc₀.₈Ti₀.₂O₁.₆ and Si(001), with two interfaces", "formula": "Sc36Ti9O88Si88", "method": "A stack is periodic, with two abrupt interfaces on Si(001), and has no native oxide, interlayer, hydrogen or fixed charge. The insulator has just enough extra anions to take the electrons of the faces' cut bonds. The insulator was melted and quenched between the faces by the learned potential PET-MAD, with every mass set to 25 u, under restraints that keep the channel whole, its back bonds free of anions, the anions apart and the film unpolarised. Then r²SCAN relaxed it for up to about eight steps at one k-point, with the channel's inner planes held, and lined up the two sides by the potentials at their atoms. The insulator's edges are medians over 6 cells of the glass alone, which PET-MAD quenched and r²SCAN relaxed. They are from PBE0 with 1/ε∞ of exact exchange, in one snapshot of PET-MAD's zero-point and 300 K vibrations. The channel's edges are HSE06's at r²SCAN's lattice, with the valence edge raised as spin–orbit coupling raises r²SCAN's. The code is our DFT code, but for the channel's lattice and spin–orbit shift and the glass's ε∞, which are VASP's.", "check_against_measurements": {"summary": "This method failed its check, against internal photoemission from one group on 12 channels and photoemission from seven groups on silicon. Between channels, a change in the insulator's conduction edge over the channel's valence edge was 0.68 eV off (root mean square), where 0.5 was allowed and predicting no change gives 0.70. A change of insulator was 0.69 eV off for electrons, against 0.64, and 0.87 for holes, against 0.92. Without silica, both were about twice as far off as predicting no change. Against internal photoemission, the conduction edges of insulators other than silica lay 0.5 eV too low on silicon, on average, and 0.5 eV too high on germanium. Barriers for holes were 0.7 eV too high on average, and Al₂O₃'s and HfO₂'s on silicon 0.9 to 2.3 eV too high. Nine of the alloy channels weren't compared, SiGe among them. The channel's gap, which the barrier for electrons subtracts, is unchecked, as are the density, the permittivity and the bonds.", "properties": {}}, "caveats": ["The potential feels no long-range field, and it sets where the ions near the interface end up, and so the interface's dipole. Melting eight pairs again in r²SCAN moved their mean barriers by up to 0.7 eV, and the standard errors leave that out.", "A stack has a gap if r²SCAN gives it over 0.3 eV at its one k-point. The others are averaged in, and the mean is unsound if they are the majority.", "By our own rule, a cell is partly crystallised if its cations' strongest Bragg peak is over half a perfect crystal's. Glassy ones have 0.15 to 0.4 of it, and some lie between.", "The hybrid's gaps of these glasses can miss those of real films by about 2 eV either way. Silica's is 9.9 eV against a measured 8.9 (Afanas'ev and Stesmans, 2000)."], "against_photoemission": "This very pair wasn't compared. In the check's Sc₂O₃ on Si, the insulator's conduction edge over the channel's valence edge is 0.33 eV below one group's measured value, and the barrier for holes is 0.51 eV above what follows from that group's gap of the insulator. This design may miss by another amount.", "this_stack": {"electron_barrier_ev": 1.342, "hole_barrier_ev": 3.077, "r2scan_gap_at_one_k_point_ev": 1.065}, "mean_of_all_stacks": {"electron_barrier_ev": 0.99, "hole_barrier_ev": 3.43, "percent_with_a_gap": 100.0}, "partly_crystallised": false, "strongest_bragg_peak_of_the_cations": 0.259, "mean_atom_of_the_channel_faces": {"bonds_to_insulator_anions": 2.0, "bonds_to_insulator_cations": 0.0, "bonds_along_the_face": 0.0, "share_with_under_four_bonds": 0.0}, "largest_force_left_ev_angstrom": 0.122, "quench_ps": 14.1, "structure_from_learned_potential": {"lattice_angstrom": [[10.88, 0.0, 0.0], [0.0, 10.88, 0.0], [0.0, 0.0, 29.887]], "sites_fractional": [["Si", 0.9876, 0.9813, 0.4617], ["Si", 0.2647, 0.2706, 0.4586], ["Si", 0.9823, 0.4972, 0.4543], ["Si", 0.2704, 0.7664, 0.4469], ["Si", 0.4668, 0.9771, 0.4562], ["Si", 0.7831, 0.2738, 0.4651], ["Si", 0.4643, 0.4873, 0.4602], ["Si", 0.7785, 0.7668, 0.4613], ["Si", 0.127, 0.3807, 0.4116], ["Si", 0.3723, 0.1292, 0.4114], ["Si", 0.1237, 0.8824, 0.4094], ["Si", 0.3784, 0.621, 0.4058], ["Si", 0.6255, 0.3773, 0.4192], ["Si", 0.879, 0.1279, 0.4155], ["Si", 0.6264, 0.8742, 0.4158], ["Si", 0.8708, 0.6304, 0.4092], ["Si", 0.0016, 0.2503, 0.3665], ["Si", 0.2498, 0.0054, 0.3642], ["Si", 0.0012, 0.7521, 0.3643], ["Si", 0.2478, 0.5, 0.363], ["Si", 0.5056, 0.2523, 0.3675], ["Si", 0.7504, 0.0022, 0.368], ["Si", 0.5072, 0.7517, 0.365], ["Si", 0.7444, 0.4982, 0.3667], ["Si", 0.125, 0.125, 0.3185], ["Si", 0.375, 0.375, 0.3185], ["Si", 0.125, 0.625, 0.3185], ["Si", 0.375, 0.875, 0.3185], ["Si", 0.625, 0.125, 0.3185], ["Si", 0.875, 0.375, 0.3185], ["Si", 0.625, 0.625, 0.3185], ["Si", 0.875, 0.875, 0.3185], ["Si", 0.0, 0.0, 0.273], ["Si", 0.25, 0.25, 0.273], ["Si", 0.0, 0.5, 0.273], ["Si", 0.25, 0.75, 0.273], ["Si", 0.5, 0.0, 0.273], ["Si", 0.75, 0.25, 0.273], ["Si", 0.5, 0.5, 0.273], ["Si", 0.75, 0.75, 0.273], ["Si", 0.125, 0.375, 0.2275], ["Si", 0.375, 0.125, 0.2275], ["Si", 0.125, 0.875, 0.2275], ["Si", 0.375, 0.625, 0.2275], ["Si", 0.625, 0.375, 0.2275], ["Si", 0.875, 0.125, 0.2275], ["Si", 0.625, 0.875, 0.2275], ["Si", 0.875, 0.625, 0.2275], ["Si", 0.0, 0.25, 0.182], ["Si", 0.25, 0.0, 0.182], ["Si", 0.0, 0.75, 0.182], ["Si", 0.25, 0.5, 0.182], ["Si", 0.5, 0.25, 0.182], ["Si", 0.75, 0.0, 0.182], ["Si", 0.5, 0.75, 0.182], ["Si", 0.75, 0.5, 0.182], ["Si", 0.125, 0.125, 0.1365], ["Si", 0.375, 0.375, 0.1365], ["Si", 0.125, 0.625, 0.1365], ["Si", 0.375, 0.875, 0.1365], ["Si", 0.625, 0.125, 0.1365], ["Si", 0.875, 0.375, 0.1365], ["Si", 0.625, 0.625, 0.1365], ["Si", 0.875, 0.875, 0.1365], ["Si", 0.002, 0.9962, 0.0934], ["Si", 0.2566, 0.2468, 0.0909], ["Si", 0.0045, 0.4973, 0.0889], ["Si", 0.2551, 0.7442, 0.0889], ["Si", 0.5043, 0.9939, 0.0901], ["Si", 0.7545, 0.2477, 0.0904], ["Si", 0.503, 0.4969, 0.0901], ["Si", 0.7544, 0.7474, 0.0912], ["Si", 0.1392, 0.3752, 0.0442], ["Si", 0.3792, 0.1162, 0.0446], ["Si", 0.1233, 0.8726, 0.0474], ["Si", 0.3834, 0.6197, 0.0415], ["Si", 0.6355, 0.3759, 0.0441], ["Si", 0.8794, 0.1165, 0.0475], ["Si", 0.6363, 0.8743, 0.0448], ["Si", 0.8786, 0.6245, 0.0439], ["Si", 0.0267, 0.2244, 0.0073], ["Si", 0.2258, 0.0119, 0.0016], ["Si", 0.9793, 0.7753, 0.0004], ["Si", 0.2834, 0.4729, 0.9928], ["Si", 0.4966, 0.2574, 0.0033], ["Si", 0.7732, 0.9856, 0.9966], ["Si", 0.532, 0.7313, 0.0004], ["Si", 0.7391, 0.5209, 0.9965], ["O", 0.2951, 0.7941, 0.7671], ["O", 0.5362, 0.2229, 0.952], ["Sc", 0.3768, 0.8683, 0.9097], ["O", 0.562, 0.7733, 0.814], ["Sc", 0.7887, 0.617, 0.5684], ["Sc", 0.6444, 0.1392, 0.9003], ["O", 0.2575, 0.9621, 0.861], ["O", 0.7235, 0.0531, 0.9528], ["O", 0.6164, 0.6078, 0.7477], ["O", 0.759, 0.544, 0.6688], ["Sc", 0.4776, 0.6313, 0.5653], ["Sc", 0.1604, 0.8876, 0.8047], ["O", 0.8248, 0.7678, 0.7146], ["Sc", 0.9101, 0.3516, 0.9109], ["Ti", 0.3391, 0.5477, 0.88], ["O", 0.6623, 0.3407, 0.7833], ["Sc", 0.8883, 0.5166, 0.713], ["Ti", 0.2897, 0.466, 0.782], ["O", 0.8761, 0.6733, 0.8759], ["Sc", 0.3965, 0.31, 0.9165], ["O", 0.4487, 0.1396, 0.6978], ["Ti", 0.1502, 0.6467, 0.5412], ["Sc", 0.1349, 0.1179, 0.5556], ["O", 0.9962, 0.2272, 0.5705], ["Ti", 0.6384, 0.887, 0.8503], ["Ti", 0.9063, 0.868, 0.7608], ["O", 0.1725, 0.3365, 0.7608], ["O", 0.7645, 0.2272, 0.5155], ["O", 0.4953, 0.0441, 0.6102], ["Sc", 0.8942, 0.8783, 0.5547], ["Sc", 0.1109, 0.0049, 0.6887], ["O", 0.7752, 0.2701, 0.8783], ["O", 0.8584, 0.4533, 0.5854], ["O", 0.3413, 0.5566, 0.7322], ["O", 0.2011, 0.0052, 0.7474], ["O", 0.8926, 0.3819, 0.4743], ["O", 0.2486, 0.4104, 0.6552], ["Ti", 0.266, 0.3906, 0.5955], ["Sc", 0.288, 0.1817, 0.753], ["O", 0.9871, 0.9588, 0.8952], ["O", 0.5089, 0.8144, 0.7169], ["O", 0.7328, 0.033, 0.853], ["Sc", 0.1898, 0.8093, 0.6209], ["O", 0.5206, 0.67, 0.6453], ["Sc", 0.3954, 0.5386, 0.6643], ["O", 0.9774, 0.4376, 0.8538], ["O", 0.2855, 0.696, 0.572], ["O", 0.0356, 0.7639, 0.7682], ["O", 0.1228, 0.1193, 0.9836], ["O", 0.5051, 0.9835, 0.8774], ["O", 0.4165, 0.5486, 0.8161], ["O", 0.6869, 0.5202, 0.8453], ["O", 0.7913, 0.4849, 0.9463], ["O", 0.5032, 0.0304, 0.5053], ["O", 0.3667, 0.376, 0.4741], ["Sc", 0.1717, 0.6783, 0.7204], ["Sc", 0.7179, 0.6575, 0.798], ["Sc", 0.8228, 0.1493, 0.574], ["O", 0.0547, 0.7611, 0.5679], ["Ti", 0.3727, 0.0995, 0.8447], ["O", 0.5418, 0.3999, 0.6751], ["Sc", 0.4889, 0.851, 0.6448], ["O", 0.2344, 0.1717, 0.8189], ["Sc", 0.4533, 0.69, 0.7679], ["O", 0.9567, 0.2958, 0.9687], ["O", 0.385, 0.3568, 0.9888], ["O", 0.4958, 0.2325, 0.8618], ["O", 0.7116, 0.222, 0.6201], ["O", 0.6963, 0.1708, 0.716], ["O", 0.5205, 0.8214, 0.5734], ["Sc", 0.7083, 0.6125, 0.9029], ["O", 0.3673, 0.8674, 0.4676], ["O", 0.0615, 0.5391, 0.7015], ["Sc", 0.3832, 0.9383, 0.7343], ["O", 0.201, 0.6934, 0.4861], ["O", 0.2667, 0.6836, 0.6631], ["O", 0.8278, 0.7646, 0.6046], ["O", 0.2659, 0.4902, 0.9388], ["O", 0.9893, 0.9788, 0.8017], ["Sc", 0.8667, 0.1802, 0.7349], ["O", 0.4679, 0.8037, 0.9608], ["Sc", 0.6241, 0.0987, 0.6602], ["O", 0.4835, 0.4714, 0.8949], ["Sc", 0.6609, 0.6946, 0.6914], ["O", 0.2774, 0.225, 0.589], ["O", 0.1851, 0.0044, 0.609], ["O", 0.0956, 0.7541, 0.8554], ["Ti", 0.5654, 0.974, 0.5579], ["O", 0.0227, 0.0073, 0.5143], ["O", 0.0649, 0.8319, 0.6717], ["Sc", 0.105, 0.3035, 0.83], ["O", 0.9204, 0.2309, 0.7983], ["O", 0.9287, 0.3313, 0.7058], ["O", 0.9263, 0.008, 0.7136], ["O", 0.4203, 0.0575, 0.7878], ["O", 0.6712, 0.7901, 0.8953], ["O", 0.1967, 0.2083, 0.5004], ["Sc", 0.1475, 0.0665, 0.9081], ["O", 0.032, 0.2026, 0.882], ["Sc", 0.5331, 0.3962, 0.8276], ["Sc", 0.5546, 0.2922, 0.7283], ["O", 0.0365, 0.7293, 0.9529], ["O", 0.7636, 0.7164, 0.512], ["O", 0.2971, 0.168, 0.9046], ["O", 0.8827, 0.874, 0.4735], ["Ti", 0.9862, 0.7897, 0.8977], ["O", 0.6348, 0.6276, 0.979], ["O", 0.6684, 0.9179, 0.6589], ["O", 0.9127, 0.9982, 0.6062], ["O", 0.4902, 0.5714, 0.503], ["Sc", 0.683, 0.4166, 0.6279], ["O", 0.1422, 0.475, 0.5666], ["O", 0.7292, 0.988, 0.5523], ["O", 0.4025, 0.4794, 0.5958], ["O", 0.2532, 0.413, 0.8502], ["O", 0.6341, 0.5405, 0.5818], ["O", 0.7907, 0.8308, 0.8032], ["Sc", 0.8641, 0.8774, 0.6557], ["O", 0.1594, 0.5679, 0.7892], ["O", 0.8735, 0.8754, 0.9847], ["O", 0.8668, 0.5434, 0.7809], ["O", 0.4137, 0.3287, 0.7727], ["O", 0.326, 0.9299, 0.6684], ["O", 0.0105, 0.5543, 0.5041], ["Sc", 0.9077, 0.0865, 0.8479], ["Sc", 0.0078, 0.6105, 0.8222], ["Sc", 0.3266, 0.1087, 0.6395], ["O", 0.2516, 0.9505, 0.9528], ["Sc", 0.1135, 0.3568, 0.6967], ["O", 0.1881, 0.1788, 0.6869], ["Sc", 0.9778, 0.3942, 0.5448], ["Sc", 0.8123, 0.3795, 0.8176], ["O", 0.3378, 0.7071, 0.8844]]}, "structure_after_r2scan": {"lattice_angstrom": [[10.88, 0.0, 0.0], [0.0, 10.88, 0.0], [0.0, 0.0, 29.887]], "sites_fractional": [["Si", 0.9832, 0.9819, 0.4592], ["Si", 0.2595, 0.2738, 0.4567], ["Si", 0.9758, 0.4985, 0.4523], ["Si", 0.2671, 0.7646, 0.4453], ["Si", 0.461, 0.9765, 0.4545], ["Si", 0.7799, 0.2721, 0.4624], ["Si", 0.4615, 0.4872, 0.4584], ["Si", 0.7722, 0.7693, 0.4589], ["Si", 0.1237, 0.3846, 0.4106], ["Si", 0.3677, 0.1301, 0.4108], ["Si", 0.1208, 0.8817, 0.4089], ["Si", 0.3771, 0.621, 0.4047], ["Si", 0.6227, 0.3769, 0.4187], ["Si", 0.8773, 0.1286, 0.414], ["Si", 0.622, 0.876, 0.4148], ["Si", 0.8656, 0.6319, 0.4079], ["Si", 0.0014, 0.2511, 0.3656], ["Si", 0.2484, 0.0039, 0.3636], ["Si", 0.9999, 0.7514, 0.3637], ["Si", 0.2474, 0.5, 0.3621], ["Si", 0.5036, 0.2514, 0.367], ["Si", 0.7498, 0.0014, 0.3671], ["Si", 0.5058, 0.7515, 0.3642], ["Si", 0.7425, 0.4965, 0.3658], ["Si", 0.125, 0.125, 0.3185], ["Si", 0.375, 0.375, 0.3185], ["Si", 0.125, 0.625, 0.3185], ["Si", 0.375, 0.875, 0.3185], ["Si", 0.625, 0.125, 0.3185], ["Si", 0.875, 0.375, 0.3185], ["Si", 0.625, 0.625, 0.3185], ["Si", 0.875, 0.875, 0.3185], ["Si", 0.0, 0.0, 0.273], ["Si", 0.25, 0.25, 0.273], ["Si", 0.0, 0.5, 0.273], ["Si", 0.25, 0.75, 0.273], ["Si", 0.5, 0.0, 0.273], ["Si", 0.75, 0.25, 0.273], ["Si", 0.5, 0.5, 0.273], ["Si", 0.75, 0.75, 0.273], ["Si", 0.125, 0.375, 0.2275], ["Si", 0.375, 0.125, 0.2275], ["Si", 0.125, 0.875, 0.2275], ["Si", 0.375, 0.625, 0.2275], ["Si", 0.625, 0.375, 0.2275], ["Si", 0.875, 0.125, 0.2275], ["Si", 0.625, 0.875, 0.2275], ["Si", 0.875, 0.625, 0.2275], ["Si", 0.0, 0.25, 0.182], ["Si", 0.25, 0.0, 0.182], ["Si", 0.0, 0.75, 0.182], ["Si", 0.25, 0.5, 0.182], ["Si", 0.5, 0.25, 0.182], ["Si", 0.75, 0.0, 0.182], ["Si", 0.5, 0.75, 0.182], ["Si", 0.75, 0.5, 0.182], ["Si", 0.125, 0.125, 0.1365], ["Si", 0.375, 0.375, 0.1365], ["Si", 0.125, 0.625, 0.1365], ["Si", 0.375, 0.875, 0.1365], ["Si", 0.625, 0.125, 0.1365], ["Si", 0.875, 0.375, 0.1365], ["Si", 0.625, 0.625, 0.1365], ["Si", 0.875, 0.875, 0.1365], ["Si", 0.9997, 0.9977, 0.0928], ["Si", 0.2546, 0.248, 0.0907], ["Si", 0.0023, 0.499, 0.0888], ["Si", 0.2533, 0.7453, 0.0887], ["Si", 0.5029, 0.9944, 0.0899], ["Si", 0.7531, 0.2487, 0.0901], ["Si", 0.501, 0.4981, 0.0896], ["Si", 0.7525, 0.7491, 0.0904], ["Si", 0.134, 0.3753, 0.044], ["Si", 0.3756, 0.1159, 0.0442], ["Si", 0.1208, 0.873, 0.0465], ["Si", 0.3793, 0.6202, 0.0404], ["Si", 0.633, 0.3765, 0.0432], ["Si", 0.8748, 0.1167, 0.0464], ["Si", 0.6322, 0.8746, 0.0433], ["Si", 0.8763, 0.6254, 0.0425], ["Si", 0.0213, 0.2258, 0.0066], ["Si", 0.2209, 0.0142, 0.0008], ["Si", 0.9762, 0.778, 0.9991], ["Si", 0.2774, 0.4716, 0.9933], ["Si", 0.4917, 0.258, 0.0033], ["Si", 0.7688, 0.9859, 0.9952], ["Si", 0.5262, 0.7326, 0.9987], ["Si", 0.7337, 0.5231, 0.9955], ["O", 0.2784, 0.7982, 0.7646], ["O", 0.5278, 0.2213, 0.9515], ["Sc", 0.3645, 0.8674, 0.9084], ["O", 0.5433, 0.782, 0.8096], ["Sc", 0.7844, 0.615, 0.5654], ["Sc", 0.6325, 0.1386, 0.8995], ["O", 0.243, 0.9663, 0.8594], ["O", 0.7184, 0.0514, 0.9507], ["O", 0.5997, 0.6109, 0.7457], ["O", 0.7458, 0.5454, 0.6669], ["Sc", 0.4709, 0.6328, 0.5634], ["Sc", 0.1445, 0.8938, 0.8023], ["O", 0.8118, 0.7695, 0.7118], ["Sc", 0.9004, 0.3512, 0.9098], ["Ti", 0.3189, 0.5465, 0.8794], ["O", 0.6455, 0.3456, 0.7821], ["Sc", 0.8737, 0.5202, 0.7117], ["Ti", 0.2712, 0.4701, 0.78], ["O", 0.8664, 0.6774, 0.8764], ["Sc", 0.3883, 0.3092, 0.9173], ["O", 0.4328, 0.1425, 0.6967], ["Ti", 0.1427, 0.6458, 0.5388], ["Sc", 0.1279, 0.119, 0.5527], ["O", 0.9889, 0.226, 0.5688], ["Ti", 0.6205, 0.8907, 0.8475], ["Ti", 0.8898, 0.8709, 0.7583], ["O", 0.1564, 0.3391, 0.7573], ["O", 0.762, 0.2271, 0.5133], ["O", 0.4825, 0.0446, 0.6089], ["Sc", 0.8847, 0.878, 0.5514], ["Sc", 0.0967, 0.0074, 0.6857], ["O", 0.7639, 0.2689, 0.877], ["O", 0.8485, 0.4491, 0.5826], ["O", 0.3248, 0.5595, 0.7296], ["O", 0.1863, 0.0088, 0.7446], ["O", 0.8901, 0.3796, 0.4713], ["O", 0.2354, 0.4132, 0.6519], ["Ti", 0.2586, 0.391, 0.5927], ["Sc", 0.2722, 0.1854, 0.7503], ["O", 0.9773, 0.9615, 0.8926], ["O", 0.492, 0.8154, 0.7136], ["O", 0.7181, 0.0344, 0.8507], ["Sc", 0.1766, 0.8114, 0.6177], ["O", 0.5081, 0.6707, 0.6423], ["Sc", 0.3814, 0.5408, 0.662], ["O", 0.9609, 0.4406, 0.8518], ["O", 0.276, 0.6962, 0.5704], ["O", 0.0217, 0.7712, 0.7648], ["O", 0.1177, 0.1212, 0.9827], ["O", 0.4895, 0.9852, 0.8758], ["O", 0.3985, 0.5522, 0.814], ["O", 0.6711, 0.5237, 0.845], ["O", 0.7843, 0.4848, 0.9451], ["O", 0.4959, 0.0314, 0.5037], ["O", 0.3632, 0.3769, 0.4725], ["Sc", 0.1555, 0.6814, 0.7174], ["Sc", 0.6981, 0.66, 0.7969], ["Sc", 0.8149, 0.1498, 0.5724], ["O", 0.0465, 0.7622, 0.5646], ["Ti", 0.3571, 0.1029, 0.8432], ["O", 0.5297, 0.4015, 0.673], ["Sc", 0.4746, 0.852, 0.6428], ["O", 0.2189, 0.1758, 0.8161], ["Sc", 0.4351, 0.6921, 0.7656], ["O", 0.9533, 0.2937, 0.9665], ["O", 0.3805, 0.3573, 0.9883], ["O", 0.482, 0.2334, 0.8604], ["O", 0.7002, 0.2211, 0.6182], ["O", 0.6825, 0.1741, 0.7142], ["O", 0.511, 0.8227, 0.5711], ["Sc", 0.702, 0.6154, 0.9024], ["O", 0.3632, 0.8657, 0.4664], ["O", 0.0456, 0.5426, 0.6971], ["Sc", 0.369, 0.9417, 0.7325], ["O", 0.1977, 0.687, 0.4838], ["O", 0.2546, 0.6871, 0.6609], ["O", 0.8206, 0.7642, 0.6014], ["O", 0.2552, 0.4866, 0.9388], ["O", 0.972, 0.9847, 0.7986], ["Sc", 0.8531, 0.1825, 0.7331], ["O", 0.4612, 0.8025, 0.9584], ["Sc", 0.6118, 0.0998, 0.6583], ["O", 0.4638, 0.4676, 0.8918], ["Sc", 0.6469, 0.6967, 0.6893], ["O", 0.2706, 0.2254, 0.5865], ["O", 0.174, 0.0056, 0.6065], ["O", 0.0826, 0.7569, 0.8521], ["Ti", 0.5563, 0.9755, 0.5566], ["O", 0.0175, 0.0072, 0.512], ["O", 0.0518, 0.8339, 0.6681], ["Sc", 0.0865, 0.3043, 0.8266], ["O", 0.905, 0.2354, 0.7964], ["O", 0.9133, 0.3344, 0.7037], ["O", 0.9122, 0.0109, 0.7104], ["O", 0.4045, 0.0607, 0.7862], ["O", 0.6526, 0.7875, 0.8905], ["O", 0.1874, 0.2141, 0.4983], ["Sc", 0.135, 0.0705, 0.9079], ["O", 0.0191, 0.2045, 0.8795], ["Sc", 0.5143, 0.3987, 0.8258], ["Sc", 0.54, 0.2948, 0.7266], ["O", 0.0354, 0.7339, 0.9511], ["O", 0.7575, 0.7212, 0.5103], ["O", 0.281, 0.1754, 0.9017], ["O", 0.8766, 0.8765, 0.4706], ["Ti", 0.9792, 0.7927, 0.8965], ["O", 0.6303, 0.6302, 0.9767], ["O", 0.6556, 0.9178, 0.6563], ["O", 0.9028, 0.9979, 0.6037], ["O", 0.4856, 0.5727, 0.5012], ["Sc", 0.672, 0.4176, 0.6255], ["O", 0.1351, 0.4733, 0.5631], ["O", 0.7199, 0.9889, 0.5504], ["O", 0.3953, 0.4792, 0.5936], ["O", 0.2288, 0.4229, 0.8462], ["O", 0.628, 0.5433, 0.5795], ["O", 0.7765, 0.83, 0.8009], ["Sc", 0.8528, 0.8776, 0.6523], ["O", 0.1377, 0.5709, 0.7835], ["O", 0.8697, 0.8763, 0.982], ["O", 0.8496, 0.5474, 0.7798], ["O", 0.3967, 0.3329, 0.7706], ["O", 0.3124, 0.9333, 0.6666], ["O", 0.9985, 0.5556, 0.5027], ["Sc", 0.8931, 0.0888, 0.8467], ["Sc", 0.9926, 0.6123, 0.8204], ["Sc", 0.3142, 0.1104, 0.6376], ["O", 0.2453, 0.9552, 0.9513], ["Sc", 0.0972, 0.3603, 0.6932], ["O", 0.1723, 0.1815, 0.684], ["Sc", 0.9702, 0.3911, 0.542], ["Sc", 0.7948, 0.3826, 0.8173], ["O", 0.3208, 0.7062, 0.8833]]}, "definitions": "The barrier for holes is the channel's valence edge less the insulator's, and that for electrons is the insulator's conduction edge less the channel's. By our own rule, the glass's valence edge passes over one filled level for every 20 anions, which in oxides usually puts it 0.2 to 0.7 eV under the highest, and with nitrogen can put it further. Its conduction edge passes over up to as many empty levels that are spread over fewer than ten atoms.", "run_times": ["r²SCAN and HSE06 on the channel's crystal in our DFT code (8 atoms): 26 s on 16 vCPUs (Intel Xeon).", "melt, quench and vibrations of the glass with PET-MAD, 6 runs (104 atoms): 1,713 to 5,032 s each on 4 vCPUs (AMD EPYC).", "r²SCAN relaxation of the glass in our DFT code, 6 runs (104 atoms): 136 to 363 s each on 16 vCPUs (AMD EPYC).", "levels of the glass in our DFT code, once with HSE06 and twice with dielectric-dependent PBE0, 6 runs (104 atoms): 237 to 515 s each on 16 vCPUs (AMD EPYC, Intel Xeon).", "melt and quench of the insulator on the channel with PET-MAD, 10 runs (221 atoms): 498 to 1,504 s each on 16 vCPUs (AMD EPYC, Intel Xeon).", "r²SCAN relaxation of the stack in our DFT code, 10 runs (221 atoms): 108 to 782 s each on 16 vCPUs (AMD EPYC, Intel Xeon)."]}